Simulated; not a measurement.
{"formula": "YNpO4(OH)2", "space_group": "P-1", "property": "effective masses", "method": {"name": "r²SCAN without spin–orbit coupling or phonons, as the bare bands' conductivity masses, averaged over each edge's carriers at 300 K", "program": "The DFT code and BoltzTraP2 26.3.1"}, "notes": ["A carrier's mass is the harmonic mean over directions.", "The distance to the next band is the least at one k-point, among the states within 0.1 eV of the edge.", "Values are capped at 50 mₑ. A heavier mass is only rough, and the interpolation's noise can make it far too light.", "In reality an actinide's 5f bands are much changed by spin–orbit coupling and by correlation, which are left out, so the figures for any edge that is made of them are only a rough guide.", "Coordinates of k are in the reciprocal axes of the conventional cell.", "The remaining notes are on the crystal's structure and ground state.", "Where empty 5f levels set the gap, that in r²SCAN can be far narrower than a hybrid functional's, and we haven't tested it against measurement.", "With spin–orbit coupling a gap in r²SCAN is usually too narrow, so it needn't be nearer the real one than the gap without."], "caution": "Some of these results are doubtful; see the notes after them.", "structure": {"cell": {"a": 5.108, "b": 5.291, "c": 5.906, "alpha": 63.22, "beta": 67.24, "gamma": 63.58}, "sites": [["Y", "1a", 0, 0, 0], ["Np", "1h", 0.5, 0.5, 0.5], ["O", "2i", 0.0764, 0.7502, 0.7461], ["O", "2i", 0.2762, 0.5763, 0.2701], ["O", "2i", 0.4037, 0.1428, 0.721], ["H", "2i", 0.1009, 0.2575, 0.2708]], "relaxed_in": "r²SCAN", "starting_structure": "a calculated one from the Alexandria database"}, "values": {"electron_mass_mₑ": "over 50", "electron_masses_by_direction_mₑ": {"at 17° from the normal to the bc plane": "over 50", "at 9° from b": "over 50", "normal to the ab plane": "over 50"}, "electron_density_of_states_mass_mₑ": "over 50", "conduction_bottom_at": "zone-boundary point k = (0.5, 0, 0)", "distance_to_the_next_conduction_band_eV": 0.63, "hole_mass_mₑ": 2.8, "hole_masses_by_direction_mₑ": {"at 9° from [01−1]": 1.4, "at 23° from the normal to the bc plane": 3.6, "at 9° from [111]": 12}, "hole_density_of_states_mass_mₑ": 5.0, "effective_density_of_valence_states_at_300_K_per_cm3": 2.8e+20, "valence_top_at": "near k = (0.3, 0.27, 0.31)", "distance_to_the_next_valence_band_eV": 0.43}, "ground_state": {"method": "r²SCAN", "program": "dft", "energy_above_hull_meV_per_atom": 41, "magnetic_order": "none"}, "notes_on_the_results": {"notes": ["Electrons, whose edge lies at the zone-boundary point k = (0.5, 0, 0): 170 mₑ at 17° from the normal to the bc plane, 230 at 9° from b and 3600 normal to the ab plane, with a harmonic mean of 280. Their density-of-states mass, with all bands and valleys, is 53 mₑ. At the edge's own wavevector, the next band lies 0.63 eV higher. Among the states within 0.1 eV of the edge, that vertical distance is no smaller.", "HSE06 puts the conduction bottom at zone-boundary point k = (0.5, 0.5, 0.5), so the electrons' masses may differ from these.", "The gap of these bands, 1.35 eV, is well under HSE06's with spin–orbit coupling, 2.89, so their edges may be other states than the real ones, or have other shapes."], "on_the_method": {"known_error": "We have no test on bands as narrow as its electrons', whose masses depend strongly on the functional, and whose real carriers often hop as small polarons."}}, "run_times": {"this_property": ["r²SCAN single point with band energies, 5 runs (10 atoms, 80 k-points): from 4 s (bands at 220 k-points) to 21 s (bands at 320 k-points) on 16 vCPUs, summing to 58 s.", "r²SCAN single point with band energies (10 atoms, 80 k-points, bands at 1 k-point): 10 s on 4 vCPUs (Intel Xeon).", "BoltzTraP2, band interpolation and Boltzmann transport (10 atoms, 3 bands, 689 irreducible k-points): 15 s on 4 vCPUs (AMD EPYC).", "Together these used 17 vCPU-minutes."]}}